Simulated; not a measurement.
{"formula": "TiTa2Rh3", "space_group": "Cmmm", "property": "electric field gradients and quadrupole couplings", "method": {"name": "r²SCAN", "program": "dft", "known_error": "In our tests on 74 crystals, none a known magnet or with a U, 83 quadrupole couplings lay typically 10% from the measured ones, but small ones can be far off, and in four salts with nearly degenerate d orbitals Fe's Mössbauer splittings were mostly 1.6 to 3 times too large."}, "notes": ["The gradients are for atoms at rest. Vzz is the tensor's principal value of largest size. A coupling is the size of eQVzz/h, for the isotope's tabulated quadrupole moment Q (Stone, IAEA, INDC(NDS)-0833, 2021). A site's number counts its element's sites in the structure's order.", "Spin–orbit coupling is left out, which can move the gradients at and beside Ta. In our tests it moved some heavy elements' by next to nothing, and Bi's in Bi₂Se₃ by over half."], "caution": "Some of these results are doubtful; see the notes after them.", "structure": {"cell": {"a": 4.092, "b": 12.259, "c": 7.339}, "sites": [["Ti", "4i", 0, 0.3306, 0], ["Ta", "2a", 0, 0, 0], ["Ta", "2d", 0, 0, 0.5], ["Ta", "4j", 0, 0.3338, 0.5], ["Rh", "4l", 0, 0.5, 0.2354], ["Rh", "8n", 0, 0.1668, 0.2361]], "relaxed_in": "r²SCAN", "starting_structure": "a calculated one from the Alexandria database"}, "values": {"sites": {"Ti": {"Vzz_1e21_V_per_m2": 0.86, "asymmetry": 0.13, "Vzz_axis": "along c", "isotope": "49Ti", "quadrupole_coupling_size_MHz": 5.14, "highest_NQR_line_MHz": 1.1}, "Ta1": {"Vzz_1e21_V_per_m2": 2.85, "asymmetry": 0.2, "isotope": "181Ta", "quadrupole_coupling_size_MHz": 218, "highest_NQR_line_MHz": 46.6}, "Ta2": {"Vzz_1e21_V_per_m2": -3.3, "asymmetry": 0.11, "isotope": "181Ta", "quadrupole_coupling_size_MHz": 253, "highest_NQR_line_MHz": 54.1}, "Ta3": {"Vzz_1e21_V_per_m2": -3.6, "asymmetry": 0.17, "isotope": "181Ta", "quadrupole_coupling_size_MHz": 276, "highest_NQR_line_MHz": 58.9}, "Rh1": {"Vzz_1e21_V_per_m2": 1.32, "asymmetry": 0.08}, "Rh2": {"Vzz_1e21_V_per_m2": 1.29, "asymmetry": 0.16}}}, "ground_state": {"method": "r²SCAN", "program": "dft", "energy_above_hull_meV_per_atom": 44, "magnetic_order": "ferromagnetic", "kind_of_order_is_decided_in_this_method": false}, "notes_on_the_results": {"notes": ["The run for the nuclei lost most of the crystal's weak moments, so its values aren't those of the magnetic state.", "At Ti, a coarser mesh of k-points changes the gradient by 6%.", "At Ta1, Ta2, Ta3, Rh1 and Rh2, a coarser mesh of k-points may change the gradient by up to a quarter, or by 0.04 × 10²¹ V/m² where it is small.", "The remaining notes are on the crystal's structure and ground state.", "The magnetic order is undecided, since the lowest states are too close to rank with confidence. DFT often gives a metal weak moments that the real one lacks, so this one's may not be real."]}, "run_times": {"this_property": ["r²SCAN single point with electric field gradients, 2 runs (12 atoms, spin-polarised): 2.5 min (1,120 k-points) and 2.5 min (480 k-points) on 16 vCPUs (Intel Xeon)."]}}